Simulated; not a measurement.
{"formula": "SrGa2S4", "space_group": "Fddd", "property": "relaxed structure and ground state", "method": {"name": "PBE", "program": "dft", "in_general": "The crystal is relaxed with density functional theory in a plane-wave PAW code, using PBE, a GGA functional, with spin. DFT starts from a learned potential's guess (PET-MAD or PET-OMat) where that lies near the starting structure, and from the starting structure too where the guess goes far. A few collinear magnetic orders are tried wherever a moment survives, and the relaxation keeps the starting symmetry unless such an order lowers it. All this is at 0 K, for perfectly ordered crystals, without zero-point energy, spin–orbit coupling, a Hubbard U or long-range dispersion forces."}, "structure": {"origin_choice": 2, "cell": {"a": 12.35, "b": 20.758, "c": 21.215}, "sites": [["Sr", "8a", 0.125, 0.125, 0.125], ["Sr", "8b", 0.125, 0.125, 0.625], ["Sr", "16g", 0.125, 0.125, 0.3733], ["Ga", "32h", 0.0862, 0.3035, 0.2498], ["Ga", "32h", 0.1233, 0.2631, 0.7505], ["S", "32h", 0.0011, 0, 0.918], ["S", "32h", 0.0012, 0.2503, 0.6683], ["S", "32h", 0.0055, 0.3455, 0.499], ["S", "32h", 0.0159, 0.0775, 0.751]], "relaxed_in": "PBE", "starting_structure": "a calculated one from the Materials Project", "before_relaxation": {"space_group": "Fddd", "origin_choice": 2, "cell": {"a": 12.242, "b": 20.575, "c": 20.993}, "sites": [["Sr", "8a", 0.125, 0.125, 0.125], ["Sr", "8b", 0.125, 0.125, 0.625], ["Sr", "16g", 0.125, 0.125, 0.3733], ["Ga", "32h", 0.0857, 0.3034, 0.2499], ["Ga", "32h", 0.1235, 0.2628, 0.7504], ["S", "32h", 0.001, 0, 0.9179], ["S", "32h", 0.0011, 0.2503, 0.6683], ["S", "32h", 0.0061, 0.3452, 0.499], ["S", "32h", 0.0149, 0.0772, 0.751]]}}, "values": {"volume_Å3_per_atom": 24.28, "density_g_per_cm3": 3.47, "formation_energy_eV_per_atom": -1.185, "band_gap_eV": 2.87, "least_direct_gap_eV": 2.88, "magnetic_order": "none"}, "notes_on_the_results": {"notes": ["Relaxed SrGa₂S₄: space group Fddd, 56 atoms in the primitive cell, 24.28 Å³ per atom, 3.47 g/cm³", "Neighbours: Sr1, Sr2 and Sr3 have 8 S at 3.14 to 3.17 Å. Ga1 and Ga2 have 4 S at 2.27 to 2.33 Å [GaS₄, with angles of 96 to 124°]. S1 and S2 have 2 Ga at 2.32 to 2.33 Å (83 to 84° apart) and 2 Sr at 3.14 to 3.17 Å. S3 and S4 have 2 Ga at 2.27 to 2.33 Å (113° apart) and 2 Sr at 3.15 Å. The shortest Ga–Ga distance is 3.08 Å and Sr–Ga 3.91 Å.", "Formation energy: −1.185 eV per atom, from fcc Sr (space group Fm-3m), α-Ga (space group Cmce) and orthorhombic S₈ (space group Fddd).", "Magnetism: no moments survive from a start with parallel spins.", "Band gap (PBE): 2.87 eV, indirect, from a point near k = (0, 0.78, 0) to a point near k = (0, 0.33, 0). At their nearest, the two edges' k-points lie 0.13 Å⁻¹ apart. The least direct gap is 2.88 eV, at a point near k = (0, 0.44, 0). Here k is in the reciprocal axes of the conventional cell."]}, "run_times": {"this_calculation": ["The learned potential PET-MAD, first guess at the structure, which DFT may not use (56 atoms): 9 s on 4 vCPUs (AMD EPYC).", "PBE single point, 2 runs (56 atoms): 22 s (2×2×2 k-mesh, spin-polarised) and 25 s (3×3×3 k-mesh) on 16 vCPUs (Intel Xeon).", "PBE relaxation (56 atoms, 2×2×2 k-mesh, 5 steps): 13 s on 16 vCPUs (AMD EPYC).", "PBE single point with band energies, 3 runs (56 atoms, 2×2×2 k-mesh): from 20 s (bands at 15 k-points) to 35 s (bands at 36 k-points) on 16 vCPUs (AMD EPYC), summing to 77 s.", "Together these used 37 vCPU-minutes."]}}